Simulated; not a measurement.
{"formula": "HfCoPdGa", "space_group": "F-43m", "property": "Bader charges", "method": {"name": "r²SCAN, with Bader's analysis of the density", "program": "our DFT code", "known_error": "In our tests on over 100 crystals, our DFT code's and VASP's mean charges of an element differed by 0.01 e in the median, and by about 0.3 e at most, in perchlorates, where our DFT code's match a calculation with all the electrons."}, "notes": ["A Bader charge is not an oxidation state: in a salt it's usually smaller, and in an alloy it also counts how the atoms share the space.", "Our own script averages the atoms' charges, and gives any maximum of the density on a bond between two like atoms of a non-metal or metalloid to those atoms.", "Electrons between the atoms, as in an electride, count as an atom's unless the density has a maximum there.", "The values leave out spin–orbit coupling.", "The remaining notes are on the crystal's structure and ground state.", "r²SCAN puts the magnetic metals Cr, Fe and Co too low in energy beside many of their compounds, so one that has been made can seem unstable, most of all where that element is among its competing phases.", "r²SCAN can give a metal moments that are too large, or that the real one lacks, and can choose the wrong order."], "caution": "The crystal's structure or ground state is in some doubt; see the notes after the results.", "structure": {"cell": {"a": 6.237}, "sites": [["Hf", "4a", 0, 0, 0], ["Co", "4c", 0.25, 0.25, 0.25], ["Pd", "4d", 0.75, 0.75, 0.75], ["Ga", "4b", 0.5, 0.5, 0.5]], "relaxed_in": "r²SCAN", "starting_structure": "a calculated one from the Alexandria database"}, "values": {"mean_charges_e": {"Hf": 1.61, "Co": -0.46, "Pd": -1.18, "Ga": 0.02}, "mean_basin_volumes_Å3": {"Hf": 12.9, "Co": 14.5, "Pd": 18.8, "Ga": 14.4}}, "ground_state": {"method": "r²SCAN", "program": "our DFT code", "energy_above_hull_meV_per_atom": 52, "magnetic_order": "antiferromagnetic"}, "notes_on_the_results": {"notes": ["The remaining notes are on the crystal's structure and ground state.", "The crystal's relaxation moved far from the starting structure.", "The crystal's relaxation began in space group I-4m2 with 4 atoms in the primitive cell, and ended within 0.03 Å of the higher symmetry of space group F-43m.", "In its magnetic order, a distortion strains the crystal by up to 0.3%, which is averaged out in the structure that is given."]}, "run_times": {"this_property": ["Our DFT code, r²SCAN single point with Bader charges (8 atoms, 1,728 k-points, spin-polarised): 61 s on 16 vCPUs (Intel Xeon)."]}}